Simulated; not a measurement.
{"formula": "IrSbP", "space_group": "P2_1/c", "property": "point defect", "of": {"defect": "P vacancy"}, "method": {"name": "DD-RSH-CAM supercell at one k-point, with the atoms held where r²SCAN left them after a search in PBEsol, and corrected for its size", "program": "VASP 6.6.1, with our DFT code for the band gap and the permittivities, and pydefect 0.10.1 for the correction"}, "notes": ["Charges from +3 to −3 were calculated, in a supercell of 72 atoms whose images lie 11.7 Å apart. There, at one mean-value k-point, away from Γ, VASP relaxed 14 defect structures with PBEsol, and then, with r²SCAN, the best at each charge that the defect held. A relaxation stops, often at its first step in the second functional, once it is predicted to gain under 4 meV more in the first or 8 meV in the second, and that gain is counted. One that runs out of steps may have up to 50 meV left. The size correction (after Kumagai and Oba) uses a static permittivity of 24 to 25 by axis.", "This method has missed carriers that trap themselves on low-spin Co in its oxides, so it may miss one on Ir here, and a level near a band edge may in truth be deeper."], "caution": "Some of these results are doubtful; see the notes after them.", "values": {"host_band_gap_eV": 1.22, "stable_charges": [0, -1], "transition_levels": [{"charges": "0/-1", "above_valence_band_eV": null, "below_conduction_band_eV": null}]}, "structure": {"cell": {"a": 6.246, "b": 6.19, "c": 6.265, "beta": 112.44}, "sites": [["Ir", "4e", 0.2058, 0.0168, 0.2018], ["Sb", "4e", 0.3434, 0.623, 0.1372], ["P", "4e", 0.1487, 0.136, 0.8254]], "relaxed_in": "r²SCAN", "starting_structure": "a calculated one from the Alexandria database"}, "ground_state": {"method": "r²SCAN", "program": "our DFT code", "energy_above_hull_meV_per_atom": 0, "magnetic_order": "none"}, "notes_on_the_results": {"notes": ["VASP then ran DD-RSH-CAM on three of the defect's structures and on the perfect cell, with the atoms held. Those are the states that were stable in r²SCAN or might become so, and the hybrid hasn't tested any other charge. The valence-band top is the perfect cell's highest level, moved by r²SCAN's step from its k-point to the true top, and the gap of 1.2 eV is DD-RSH-CAM's by our DFT code. These values leave out spin–orbit coupling, which narrows the ground state's gap by 0.05 eV. DD-RSH-CAM's share of exact exchange falls from 100% at short range to 6% at long range, which is the inverse of the crystal's electronic permittivity, and is half way between at 0.3 Å. Where a band edge is made of d levels whose shell isn't full, DD-RSH-CAM's gap can be far too wide: by 1 to 3 eV in the monoxides from MnO to NiO (Liu et al., 2020, J. Phys.: Condens. Matter 32, 015502). In our tests it is 0.7 eV too wide in TiO₂, whose shell is empty, and in LiCoO₂, whose cobalt has no moment, it is 6.5 eV where HSE06 gives 4.2.", "A carrier is widely spread in the hybrid. In so small a cell its exchange with itself and the size correction then make its level too deep, so that isn't settled. In our tests such acceptors came out 0.15 to 0.35 eV deeper than measured.", "As the Fermi level rises through the gap, the defect's charge goes from 0 to −1. (0/−1) isn't settled, and came out 0.12 eV above the valence-band top and 1.09 eV below the conduction-band bottom. No positive state was found to be stable in the gap (though the crossing (+1/0) lies only 0.01 eV inside the valence band).", "Counting from the valence-band top, the study from r²SCAN's energies, in HSE06's gap of 1.5 eV, has (0/−1) at 0.11 eV. That puts (0/−1) 1.35 eV below HSE06's conduction-band bottom.", "At a charge of 0, with one unpaired electron and 39% of the atoms' spin on two Ir and one P, its 3 nearest Ir (at first 2.36 Å away) move about 0.1 Å outwards, and its nearest Sb (at first 2.56 Å away) moves about 0.45 Å inwards. At a charge of −1, its 3 nearest Ir (at first 2.36 Å away) move about 0.15 Å outwards, and its nearest Sb (at first 2.56 Å away) moves about 0.4 Å inwards.", "At a charge of 0 a carrier has a wide orbital, which in so small a cell gains up to 0.10 eV too much by exchange with itself, so it may be bound that much less.", "The remaining notes are on the crystal's structure and ground state.", "Without spin–orbit coupling, a narrow gap in r²SCAN of a compound of Sb, Te, Hg or Tl can be too wide as well as too narrow."], "on_the_method": {"known_error": "This sort of defect wasn't checked systematically, but donors' levels deeper than 0.1 eV were 0.4 eV from measured ones on average, and anion vacancies' 0.2 eV."}}, "run_times": {"this_property": ["Our DFT code, r²SCAN DFPT permittivity and Born charges with their ground state (12 atoms, 5×5×5 k-mesh, further k-points of its own for the field's response): 1.8 min on 16 vCPUs (AMD EPYC).", "Our DFT code, RPA@r²SCAN dielectric matrix at one q-point with its ground state (12 atoms, 4 k-points, 934 empty bands, 150 eV screening cutoff): 34 s on 16 vCPUs (AMD EPYC).", "Our DFT code, DD-RSH-CAM single point (12 atoms, 72 k-points): 2.3 min on 16 vCPUs (AMD EPYC).", "Our DFT code, DD-RSH-CAM's screened stand-in single point with band energies (12 atoms, 72 k-points, bands at 7 k-points): 2.1 min on 16 vCPUs (AMD EPYC).", "Our DFT code, r²SCAN single point (12 atoms, 48 k-points): 11 s on 4 vCPUs (Intel Xeon).", "Our DFT code, HSE06 single point with band energies (12 atoms, 72 k-points, bands at 7 k-points): 3.3 min on 16 vCPUs (AMD EPYC).", "Our DFT code, r²SCAN single point with band energies (12 atoms, 96 k-points, bands at 4 k-points): 18 s on 4 vCPUs (AMD EPYC).", "Our DFT code, r²SCAN DFPT Γ-point phonons, permittivity and Born charges with their ground state (12 atoms, 5×5×5 k-mesh, further k-points of its own for the field's response): 1.9 min on 16 vCPUs (AMD EPYC).", "pydefect, finite-size charge corrections, 18 runs: 1 to 3 s each on 4 vCPUs (AMD EPYC), summing to 35 s.", "Its runs, timed or not, include those on the perfect crystal, and the semilocal search for the defect's structures."]}}